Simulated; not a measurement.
{"formula": "Mg2ZnWN4", "space_group": "I-42m", "property": "Bader charges", "method": {"name": "r²SCAN, with Bader's analysis of the density", "program": "our DFT code", "known_error": "In our tests on over 100 crystals, our DFT code's and VASP's mean charges of an element differed by 0.01 e in the median, and by about 0.3 e at most, in perchlorates, where our DFT code's match a calculation with all the electrons."}, "notes": ["A Bader charge is not an oxidation state: in a salt it's usually smaller, and in an alloy it also counts how the atoms share the space.", "Our own script averages the atoms' charges, and gives any maximum of the density on a bond between two like atoms of a non-metal or metalloid to those atoms.", "The values leave out spin–orbit coupling.", "The remaining notes are on the crystal's structure and ground state.", "The gap in r²SCAN is typically 20 to 30% too narrow, by our tests."], "structure": {"cell": {"a": 4.647, "c": 9.357}, "sites": [["Mg", "4d", 0, 0.5, 0.25], ["Zn", "2a", 0, 0, 0], ["W", "2b", 0, 0, 0.5], ["N", "8i", 0.2319, 0.2319, 0.3842]], "relaxed_in": "r²SCAN", "starting_structure": "a calculated one from the Alexandria database"}, "values": {"mean_charges_e": {"Mg": 1.7, "Zn": 1.12, "W": 2.47, "N": -1.75}, "mean_basin_volumes_Å3": {"Mg": 5.2, "Zn": 11.4, "W": 11.9, "N": 16.8}}, "ground_state": {"method": "r²SCAN", "program": "our DFT code", "energy_above_hull_meV_per_atom": 32, "magnetic_order": "none"}, "run_times": {"this_property": ["Our DFT code, r²SCAN single point with Bader charges (8 atoms, 400 k-points): 21 s on 4 vCPUs (AMD EPYC)."]}}